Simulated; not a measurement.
{"formula": "Cs2LiYBr6", "space_group": "R-3m", "property": "refractive index and optical absorption", "method": {"name": "r²SCAN+rVV10 by independent particles, moved to HSE06's gap, without excitons, local fields, phonons or spin–orbit coupling", "program": "dft", "known_error": "In our tests on 54 crystals with direct gaps over 1.2 eV, it missed the refractive index measured below the gap by 3% on average, while Abbe numbers were about a quarter too high, and absorption near the edge was often only half the measured."}, "notes": ["The onsets rest on HSE06's gap, which is too narrow in such halides, and leave out excitons, which lower a real edge and so take back part of that error. In our tests on five, that gap lay from 1.5 eV under the measured edge of absorption to 0.3 above it.", "The remaining notes are on the crystal's structure and ground state.", "The gap of a halide in r²SCAN+rVV10 is typically 25 to 35% too narrow, by our tests."], "caution": "Some of these results are doubtful; see the notes after them.", "structure": {"cell": {"a": 7.717, "c": 38.684}, "sites": [["Cs", "6c", 0, 0, 0.126], ["Cs", "6c", 0, 0, 0.2911], ["Li", "3a", 0, 0, 0], ["Li", "3b", 0, 0, 0.5], ["Y", "6c", 0, 0, 0.4142], ["Br", "18h", 0.1651, 0.8349, 0.4581], ["Br", "18h", 0.1634, 0.8366, 0.0405]], "relaxed_in": "r²SCAN+rVV10", "starting_structure": "a calculated one from the Alexandria database"}, "values": {"refractive_index_at_long_wavelengths": 1.8, "electronic_permittivity": 3.22, "refractive_index_at_589_nm": 1.83, "birefringence_at_long_wavelengths": 0.005, "birefringence_at_589_nm": 0.006, "abbe_number": 32, "onset_of_direct_absorption_at_1_per_μm_eV": 5.5, "onset_above_band_gap_eV": 0.21, "onset_of_direct_absorption_at_10_per_μm_eV": 5.64, "direct_absorption_at_589_nm_per_μm": 0, "efficiency_of_an_ideal_solar_cell_0.5_μm_thick_by_direct_absorption_percent": 0.0}, "ground_state": {"method": "r²SCAN+rVV10", "program": "dft", "energy_above_hull_meV_per_atom": 0, "magnetic_order": "none"}, "notes_on_the_results": {"notes": ["Every transition is moved up by 0.75 eV, which makes the least direct gap 5.29 eV, as in HSE06. That is also its band gap.", "The transition across r²SCAN+rVV10's least direct gap, at Γ, is forbidden or nearly so: its Kane energy 2|p|²/m is under 0.01 eV. The first transition at that point whose mean Kane energy is 1 eV or more lies 0.31 eV higher.", "Up to 12 eV, the mean ε₂, smoothed by 0.1 eV, has peaks of 4.0 at 6.0 eV and 5.6 at 8.5 eV.", "Spin–orbit coupling, which is left out, narrows the band gap by 0.06 eV, and may move the onsets by as much."]}, "run_times": {"this_property": ["HSE06 single point with band energies (20 atoms, 16 k-points, bands at 2 k-points): 33 s on 16 vCPUs (AMD EPYC).", "r²SCAN+rVV10 single point with independent-particle optics (20 atoms, 32 k-points, 198 bands, k·p interpolation between the k-points): 1.8 min on 4 vCPUs (Intel Xeon).", "r²SCAN+rVV10 single point with independent-particle optics (20 atoms, 32 k-points, 1 k-point for the optics, 72 empty bands): 85 s on 4 vCPUs (Intel Xeon).", "Together these used 22 vCPU-minutes."]}}